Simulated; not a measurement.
{"material": "amorphous La₅₀Pb₁₉Hf₁₇Bi₁₄ oxide", "nominal_atomic_percent": {"Bi": 5.62, "Hf": 6.83, "La": 20.08, "O": 59.84, "Pb": 7.63}, "how_its_cells_were_made": "The learned potential PET-MAD-S 1.6 cooled 6 melts of about 101 atoms (starting temperature 3600 to 4300 K) at 80 to 95 K/ps, with its pressure corrected to DFT's, to 45% of their starting temperature, and then to 300 K in a few ps. VASP, in r²SCAN+rVV10 without spin, then relaxed each glass's atoms and volume at 0 K. Springs kept the hot anions from pairing. So fast a quench leaves more disorder than a real glass has, and the composition may really crystallise or unmix.", "cell": "Number 3 of 6. One cell's values scatter about the glass's.", "atoms_in_the_cell": {"Bi": 6, "Hf": 7, "La": 20, "O": 60, "Pb": 7}, "structure": {"method": "A learned potential's quench, last relaxed in r²SCAN+rVV10 by our DFT code.", "cubic_cell_side_angstrom": 11.893, "positions_angstrom": {"Bi": [[6.9, 6.58, 10.5], [5.34, 8.99, 7.87], [10.32, 11.16, 5.03], [8.59, 8.4, 7.91], [11.03, 5.38, 4.77], [10.84, 0.11, 9.72]], "Hf": [[8.85, 10.08, 11.5], [2.45, 10.26, 8.91], [1.97, 3.57, 2.38], [1.85, 11.12, 5.75], [4.51, 0.74, 6.99], [1.8, 0.66, 11.87], [9.2, 8.11, 4.28]], "La": [[0.77, 9.1, 2.48], [3.54, 0.02, 2.79], [5.47, 2.68, 4.24], [3.19, 6.34, 8.94], [11.11, 4.95, 8.37], [2.06, 2.39, 8.75], [10.3, 6.55, 1.12], [0.31, 2.2, 5.5], [8.47, 2.3, 5.93], [6.76, 8.79, 1.99], [0.0, 8.08, 10.17], [5.69, 3.76, 8.04], [6.44, 11.82, 9.8], [3.78, 8.21, 4.49], [6.47, 10.91, 4.99], [11.58, 3.38, 11.62], [7.49, 0.73, 1.44], [11.06, 0.68, 2.09], [4.41, 2.99, 11.4], [6.72, 6.28, 5.64]], "O": [[7.71, 2.49, 8.3], [5.82, 11.06, 7.46], [9.37, 11.17, 1.29], [6.33, 4.52, 10.34], [1.43, 11.16, 1.45], [8.17, 9.78, 3.79], [8.8, 8.3, 0.51], [8.65, 11.79, 6.02], [1.72, 11.73, 10.07], [0.94, 6.38, 8.8], [11.57, 0.88, 11.53], [7.75, 7.1, 3.32], [9.68, 2.29, 1.17], [6.9, 10.63, 0.16], [3.52, 4.5, 1.32], [1.57, 9.38, 4.82], [4.86, 9.69, 3.16], [2.58, 0.09, 7.54], [3.41, 2.43, 3.23], [3.87, 11.48, 5.31], [10.4, 3.83, 6.12], [10.72, 5.51, 10.88], [5.01, 7.41, 10.08], [5.85, 0.53, 3.11], [4.44, 10.36, 9.67], [0.21, 7.85, 0.62], [5.73, 7.04, 0.82], [6.56, 1.81, 11.43], [10.19, 9.13, 5.9], [0.78, 4.92, 1.3], [7.9, 9.37, 9.72], [10.15, 4.9, 3.0], [11.87, 11.82, 6.39], [5.88, 8.61, 5.75], [1.27, 3.94, 7.12], [10.4, 1.5, 4.31], [1.03, 2.07, 1.55], [2.44, 7.58, 2.56], [2.35, 8.64, 10.17], [0.68, 9.63, 8.16], [0.97, 3.92, 4.06], [6.73, 4.02, 5.87], [3.73, 0.85, 0.51], [8.8, 0.21, 10.4], [4.94, 6.22, 4.03], [3.86, 2.66, 6.47], [3.61, 4.1, 9.4], [6.15, 1.27, 5.9], [10.78, 7.83, 3.19], [2.04, 2.55, 11.05], [4.79, 1.52, 8.87], [7.69, 2.57, 3.42], [1.47, 0.38, 4.23], [7.35, 6.65, 8.27], [9.2, 6.57, 5.6], [11.64, 2.95, 9.32], [4.53, 5.82, 7.11], [3.3, 9.12, 7.29], [10.69, 10.08, 10.59], [10.34, 7.46, 8.44]], "Pb": [[2.93, 4.64, 5.78], [5.54, 5.36, 2.12], [0.19, 8.1, 6.68], [8.49, 3.93, 2.0], [8.24, 2.94, 10.37], [2.27, 6.44, 0.66], [4.2, 9.03, 11.48]]}}, "density": {"method": "The volume that VASP's r²SCAN+rVV10 gave after the learned potential's quench.", "known_error": "It was 4% from the measured density (root mean square) in 45 oxide glasses and dense films.", "g_per_cm3": 7.59}, "thermal_conductivity": {"method": "Calculated by the harmonic theory of Allen and Feldman, in r²SCAN+rVV10 without spin, by our plane-wave PAW DFT code. That relaxed the cell's atoms again at its volume, to 0.003 eV/Å, and found its force constants by perturbation theory, at 500 eV and Γ. They were interpolated to 4×4×4 wavevectors, with the long-ranged forces of the Born charges. A mode's diffusivity sums its couplings to the others by the heat flux, and we gave that sum's delta function a Gaussian's standard deviation of 0.79 meV, which is four spacings of the lower half of the modes. The modes have Bose–Einstein statistics, and the structure is frozen at every temperature. Anharmonicity, the long free paths of sound waves, any electrons' heat and a film's interfaces are left out.", "known_error": "It usually reads low, and it failed its check on films. For about 55 bulk oxide glasses at room temperature, it gave a median 0.8 of the measured value, and 0.65 to 1.1 for eight in ten. About a quarter of those were measured as diffusivities, which we multiplied by our own heat capacities. For 19 oxide and nitride films the median was 0.8 too, but that range was 0.5 to 1.6, and it predicted the changes between one laboratory's films no better than assuming none. In–Zn and In–Ga–Zn oxides read 0.45 to 0.75, and no oxide of Hf or Zr could be checked. Other temperatures are nearly unchecked, and the cold values can be much lower still, as Si₃N₄'s was at 100 K.", "at_300_k_w_per_m_k": 0.608, "along_x_y_and_z_at_300_k_w_per_m_k": [0.603, 0.623, 0.597], "by_temperature_w_per_m_k": {"100 K": 0.353, "150 K": 0.457, "200 K": 0.529, "250 K": 0.576, "300 K": 0.608, "400 K": 0.645, "500 K": 0.664, "600 K": 0.676}}, "dielectric_response": {"method": "Perturbation theory in r²SCAN+rVV10 by our DFT code, on a shifted 2×2×2 mesh, with the ions' part from the harmonic modes at Γ. One soft mode can dominate that part in a cell.", "known_error": "These weren't themselves checked against measurements. In 356 oxide cells both constants were a median 2% above those of a method in VASP, whose static constant erred by about 25% against measured oxides. That one was 1.6 to 1.8 times too high for five of nine films with much La or Zr, and only 0.4 to 0.6 of the four highest measured constants, those of Nb₂O₅, SrTa₂O₆, LaLuO₃ and a bismuth borate.", "electronic_dielectric_constant": 4.73, "static_dielectric_constant": 27.6, "mean_born_charges_e": {"Bi": 3.68, "Hf": 4.85, "La": 4.2, "O": -2.65, "Pb": 2.74}}, "run_times": ["r²SCAN+rVV10 relaxation, perturbation theory with a field and Allen–Feldman sums in our DFT code (100 atoms): 998 s on 16 vCPUs (AMD EPYC)."]}